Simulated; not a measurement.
{"formula": "AgCu3V4O12", "space_group": "Im-3", "property": "phonon spectrum", "method": {"name": "harmonic phonons by finite displacements in r²SCAN", "program": "Our DFT code for the forces and phonopy 4.13 for the interpolation, with our own scripts for the force constants and sums", "known_error": "In our tests of r²SCAN, 11 of 136 crystals with a measured structure had an imaginary mode, and in 7 crystals whose lowest mode was at 20i to 73i cm⁻¹, VASP's lay within 9 cm⁻¹ of it."}, "notes": ["The force constants are from frozen waves at 3 distinct wavevectors, on a superlattice that is at least 12 Å across.", "The electrons are smeared by 0.15 eV, which weakens any anomaly that comes from the Fermi surface.", "The zone's boundary is listed only where a wave doubles the cell.", "The forces are those of its calculated ferrimagnetic order at 0 K.", "The k-points can move a metal's low modes far: in our tests a denser mesh raised one by half in one metal, and made a large imaginary one real in another.", "The spectrum is that of this magnetic state, and weak moments that the real metal lacks could hide an instability.", "The dispersion's lines are in the reciprocal axes of the conventional cell, and run from Γ up to the wave that doubles the primitive cell. A point with * is interpolated, which is least sure for the lowest branches, and can make a real mode imaginary.", "A negative frequency is an imaginary one.", "The remaining notes are on the crystal's structure and ground state.", "The measured crystal that matches it was made under high pressure, and may be only metastable at normal pressure.", "r²SCAN binds monovalent Cu in oxides too weakly against divalent Cu and the metal, by about 0.1 eV for each Cu atom in our test against measurement. So it makes Cu₂O unstable against CuO and Cu, though the real one is stable.", "Without a U, r²SCAN can turn an insulating oxide or halide with moments into a metal.", "r²SCAN can give a metal moments that are too large, or that the real one lacks, and can choose the wrong order."], "caution": "Some of these results are doubtful; see the notes after them.", "values": {"has_imaginary_modes": true, "most_imaginary_frequency_cm-1": -132, "most_imaginary_at": "Γ", "highest_frequency_cm-1": 630, "optical_frequencies_at_gamma_cm-1": [-132, -83, -83, -83, -12, -12, 104, 104, 104, 143, 143, 143, 172, 172, 172, 240, 240, 240, 279, 279, 297, 297, 297, 313, 313, 313, 335, 362, 362, 362, 396, 396, 396, 412, 412, 417, 417, 417, 426, 448, 448, 448, 459, 459, 459, 471, 487, 487, 487, 523, 523, 537, 537, 537, 577, 577, 577], "frequencies_at_zone_boundary_cm-1": {"H": [-103, -103, -103, -37, -37, -37, 103, 103, 103, 141, 141, 141, 151, 151, 151, 198, 198, 198, 202, 202, 202, 249, 249, 249, 283, 283, 283, 309, 320, 320, 361, 361, 361, 384, 384, 384, 391, 391, 432, 432, 432, 434, 434, 434, 443, 443, 461, 486, 486, 486, 491, 503, 503, 513, 513, 513, 523, 523, 523, 630], "N": [-90, -80, 84, 94, 106, 119, 127, 132, 138, 141, 146, 161, 163, 192, 197, 214, 226, 229, 232, 234, 247, 249, 253, 268, 278, 279, 281, 283, 286, 297, 322, 328, 338, 364, 364, 370, 371, 384, 403, 406, 416, 418, 424, 425, 442, 453, 459, 462, 475, 482, 483, 488, 492, 511, 512, 529, 538, 558, 565, 573]}, "dispersion_cm-1": {"(ζ, 0, 0)": {"ζ = 0": [-132, -83, -83, -83, -12, -12, 0, 0, 0, 104, 104, 104, 143, 143, 143, 172, 172, 172, 240, 240, 240, 279, 279, 297, 297, 297, 313, 313, 313, 335, 362, 362, 362, 396, 396, 396, 412, 412, 417, 417, 417, 426, 448, 448, 448, 459, 459, 459, 471, 487, 487, 487, 523, 523, 537, 537, 537, 577, 577, 577], "ζ = 1/2*": [-105, -97, -70, -39, 84, 84, 100, 108, 118, 135, 137, 142, 168, 171, 172, 177, 212, 215, 226, 232, 246, 265, 267, 272, 272, 278, 285, 307, 313, 320, 322, 326, 338, 360, 378, 399, 399, 401, 402, 412, 416, 430, 432, 445, 454, 454, 456, 467, 472, 478, 483, 483, 512, 519, 519, 524, 542, 544, 551, 602], "ζ = 1": [-103, -103, -103, -37, -37, -37, 103, 103, 103, 141, 141, 141, 151, 151, 151, 198, 198, 198, 202, 202, 202, 249, 249, 249, 283, 283, 283, 309, 320, 320, 361, 361, 361, 384, 384, 384, 391, 391, 432, 432, 432, 434, 434, 434, 443, 443, 461, 486, 486, 486, 491, 503, 503, 513, 513, 513, 523, 523, 523, 630]}, "(ζ, ζ, 0)": {"ζ = 0": [-132, -83, -83, -83, -12, -12, 0, 0, 0, 104, 104, 104, 143, 143, 143, 172, 172, 172, 240, 240, 240, 279, 279, 297, 297, 297, 313, 313, 313, 335, 362, 362, 362, 396, 396, 396, 412, 412, 417, 417, 417, 426, 448, 448, 448, 459, 459, 459, 471, 487, 487, 487, 523, 523, 537, 537, 537, 577, 577, 577], "ζ = 1/4*": [-102, -83, 58, 65, 81, 91, 98, 108, 108, 109, 114, 126, 146, 147, 149, 171, 173, 176, 231, 238, 245, 258, 275, 281, 288, 289, 301, 310, 321, 335, 341, 357, 358, 368, 378, 379, 395, 402, 408, 418, 419, 425, 433, 436, 452, 452, 461, 464, 466, 480, 481, 487, 510, 518, 526, 533, 536, 564, 572, 576], "ζ = 1/2": [-90, -80, 84, 94, 106, 119, 127, 132, 138, 141, 146, 161, 163, 192, 197, 214, 226, 229, 232, 234, 247, 249, 253, 268, 278, 279, 281, 283, 286, 297, 322, 328, 338, 364, 364, 370, 371, 384, 403, 406, 416, 418, 424, 425, 442, 453, 459, 462, 475, 482, 483, 488, 492, 511, 512, 529, 538, 558, 565, 573]}, "(ζ, ζ, ζ)": {"ζ = 0": [-132, -83, -83, -83, -12, -12, 0, 0, 0, 104, 104, 104, 143, 143, 143, 172, 172, 172, 240, 240, 240, 279, 279, 297, 297, 297, 313, 313, 313, 335, 362, 362, 362, 396, 396, 396, 412, 412, 417, 417, 417, 426, 448, 448, 448, 459, 459, 459, 471, 487, 487, 487, 523, 523, 537, 537, 537, 577, 577, 577], "ζ = 1/2*": [91, 91, 91, 130, 130, 130, 134, 134, 152, 152, 152, 169, 198, 198, 198, 229, 229, 234, 234, 234, 247, 247, 247, 270, 279, 279, 279, 284, 284, 284, 290, 290, 358, 358, 358, 363, 377, 377, 377, 406, 406, 426, 426, 426, 445, 445, 445, 457, 459, 459, 459, 494, 494, 494, 518, 530, 530, 561, 561, 561], "ζ = 1": [-103, -103, -103, -37, -37, -37, 103, 103, 103, 141, 141, 141, 151, 151, 151, 198, 198, 198, 202, 202, 202, 249, 249, 249, 283, 283, 283, 309, 320, 320, 361, 361, 361, 384, 384, 384, 391, 391, 432, 432, 432, 434, 434, 434, 443, 443, 461, 486, 486, 486, 491, 503, 503, 513, 513, 513, 523, 523, 523, 630]}}, "density_of_states": {"bin_width_cm-1": 40, "percent_of_modes": [1, 2, 7, 8, 7, 6, 8, 8, 6, 8, 9, 11, 7, 6, 2, 0], "percent_imaginary": 3.3}, "mean_frequency_cm-1": null, "zero_point_energy_meV_per_atom": null, "vibrational_entropy_J_per_K_mol_atoms": null, "isochoric_heat_capacity_J_per_K_mol_atoms": null}, "structure": {"cell": {"a": 7.252}, "sites": [["Ag", "2a", 0, 0, 0], ["Cu", "6b", 0, 0.5, 0.5], ["V", "8c", 0.25, 0.25, 0.25], ["O", "24g", 0, 0.1875, 0.3053]], "relaxed_in": "r²SCAN", "starting_structure": "a measured one from the Crystallography Open Database"}, "ground_state": {"method": "r²SCAN", "program": "our DFT code", "energy_above_hull_meV_per_atom": 63, "magnetic_order": "ferrimagnetic"}, "notes_on_the_results": {"notes": ["The imaginary modes weren't calculated again with more k-points, although too few can make one where the bands are steep.", "There are imaginary modes at 3 of the 3 wavevectors that were calculated. The lowest calculated mode is 132i cm⁻¹ at Γ. It has 95% of its kinetic energy on V. V moves furthest. So in r²SCAN the crystal would distort at 0 K, but that functional can invent such a mode in a magnetic metal. In our test it gave a stable ferromagnet (hcp Co) a mode of about 250i cm⁻¹ in two codes, where PBEsol has a real one at 266 cm⁻¹.", "The sums over the modes don't count as values, since they need every mode to be real. With every imaginary mode, which is 3.3% of all, taken as a real one of the same size, the sums over the zone give a mean frequency of 317 cm⁻¹, a zero-point energy of 59.0 meV per atom, and at 298 K an entropy of 21.1 and a heat capacity of 20.1 J/(K·mol of atoms).", "It's calculated as a metal, without LO–TO splitting, so if the real crystal has a gap, the top of each band of modes may be too low."]}, "run_times": {"this_property": ["Our DFT code, r²SCAN single point, 29 runs (spin-polarised): from 14 s (20 atoms, 8×8×8 k-mesh) to 6.0 min (40 atoms, 256 k-points) on 16 vCPUs (AMD EPYC), summing to 1.7 h.", "phonopy, phonon spectrum and thermal properties from given force constants (20 atoms): 2 s on 4 vCPUs (AMD EPYC).", "phonopy, phonon density of states from given force constants (20 atoms): 2 s on 4 vCPUs (AMD EPYC).", "phonopy, phonon dispersion from given force constants (20 atoms): 2 s on 4 vCPUs (AMD EPYC).", "Together these used 27 vCPU-hours."]}}